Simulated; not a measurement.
{"compound": "Cr(C14H17)2", "formula": "C28H34Cr", "g_per_mol": 422.6, "ligands_with_charges_guessed_from_their_bond_lengths": {"C14H17": "Cc1cc2c(C)c(C)c(C)c(C)c2[cH-]1, bound by 5 C"}, "crystal": "The start is a measured structure (at 173 K, Meredith et al., 2008, doi:10.1021/om800473z; COD 4071923). As it's used here, it's in C2/c and is made of molecules, with 2 C28H34Cr in a primitive cell.", "method": "Plane-wave PAW DFT in VASP 6.6.1, at 520 eV, without spin–orbit coupling. rev-vdW-DF2 relaxed the crystal, with its cell and in its starting symmetry unless a mode at Γ proved clearly unstable, and the free molecule. r²SCAN-D4, r²SCAN+rVV10 and, in all but the dearest crystals, PBE0-D4 are single points on those structures. The compound is taken to stay this crystal and to evaporate whole: melting, other crystal forms, the loss of a ligand and decomposition weren't calculated, so a value doesn't show that it can be sublimed. Each molecule is in a cube that keeps it over 9 Å from its images, with a dipole correction. The crystal's k-mesh is 2×2×2 for its energies, in a primitive cell of 8.7×8.7×14.1 Å, and repeats over at least 10.5 Å for its relaxation. PBE0's exact exchange is cut off at 7 Å in both phases. No larger or smaller molecule was tried in the vapour. Its vibrations weren't calculated, so it has no vapour pressure, and the crystal's stability is untested.", "known_errors": ["In a check against measurements, rev-vdW-DF2 met our marks for enthalpies and temperatures, but missed our mark for changes between like compounds. They're mostly halides, carbonyls, cyclopentadienyls and β-diketonates, with no amide or alkoxide. Some vibrations, single points and gases' shapes were redone after its first scores.", "On 69 measured crystals the enthalpy's mean error was 13% in rev-vdW-DF2, 13% in r²SCAN-D4, 19% in r²SCAN+rVV10 and 11% in PBE0-D4, with biases of +8%, +3%, +17% and +3%. Part of that is the measurements', as two of one compound differ by 13% on average, in the 39 that have several. In rev-vdW-DF2 the change between 92 like pairs was off by 14 kJ/mol (81% of its mean size), with the right sign in 40 of the 53 changes of 10 kJ/mol or more.", "On 29, the kelvins at which a measured pressure is reached were off by 8%, 12%, 8% and 12%, in that order of methods, and the pressures by a mean 1.0, 1.6, 1.0 and 1.7 powers of ten. For the 16 metal-organics, hypothetical packings included, log10 of the calculated pressure over the measured one averaged +1.2, +1.9, +0.1 and +2.4, and 9 M(acac)3's entropies of sublimation were 12 to 20% too high, which r²SCAN+rVV10's high enthalpies offset.", "Hypothetical packings were off by 24% in 25 enthalpies and 15% in 6 temperatures, in rev-vdW-DF2. The worst temperature, ZrBr4's, was off by -44%.", "A second DFT program, our DFT code, repeated 44 early crystals' static energies on the same structures. It differed by a mean 1.5% in r²SCAN+rVV10, but was always lower in rev-vdW-DF2: by 4 to 7% for compounds with carbon, and by up to 18% for halides.", "In small crystals, 680 eV (six tested) or finer grids (five) moved the static energies by 0.6% at most. Another 3 Å on the least vacuum and the mesh's least repeat (eleven) moved them by up to 0.3%, or 2% in SbI3. A larger cell for the vibrations moved six crystals' entropies by up to 1.6%, and their lowest optical modes by up to 7%, but in 39 whose first cell had forces of over 0.04 eV/Å it moved the entropy by up to 6%, and in 17 of those a low mode by 10 to 58%. ", "For a random 30 early molecules of over 35 atoms, a longer search of the gas's shapes, from another seed, gained at most 0.6 kJ/mol (0.3% of the static energy). "], "spin": {"net_unpaired_electrons": "2", "about": "The lowest that was found in r²SCAN, for the molecule in its starting shape. It's held in both phases, with the crystal's molecules parallel.", "others_in_kJ_per_mol_above_it": {"4": 47, "0": 103}}, "sublimation": [{"change": "Cr(C14H17)2, crystal → Cr(C14H17)2, gas", "static_energy_kJ_per_mol": {"rev-vdW-DF2": 156.0, "r²SCAN-D4": 137.5, "r²SCAN+rVV10": 162.3, "PBE0-D4": 130.9, "range": "31.4 kJ/mol, 21% of their mean size"}, "enthalpy_at_298_K_kJ_per_mol_guessed_as_2RT_less": {"rev-vdW-DF2": 151.0, "r²SCAN-D4": 132.6, "r²SCAN+rVV10": 157.4, "PBE0-D4": 126.0, "range": "31.4 kJ/mol, 22% of their mean size"}}], "parts_of_the_first_static_energy_kJ_per_mol": {"parting_the_rigid_molecules_in_rev-vdW-DF2": 174.6, "their_relaxing_in_the_gas_in_rev-vdW-DF2": -18.6, "the_D4_term_of_r²SCAN-D4": 98.6, "the_D4_term_of_PBE0-D4": 158.5}, "in_rev-vdW-DF2": {"mean_bonds_Å": {"measured": {"Cr–C": 2.168}, "relaxed_crystal": {"Cr–C": 2.159}, "gas": {"Cr–C": 2.156}}, "crystal": {"density_g_per_cm3": 1.34, "short_contacts_between_molecules_Å": {"C···H": 2.74, "H···H": 2.19, "C···C": 3.55}, "space_group": "C2/c", "hall_symbol": "-C 2yc", "cell_Å_and_degrees": [11.06, 13.453, 14.106, 90.0, 93.405, 90.0], "fractional_sites": "Cr 0.5000 0.3164 0.7500; C 0.6816 0.8600 0.6111; C 0.6824 0.7533 0.6238; C 0.7888 0.9140 0.6091; C 0.2904 0.2000 0.6315; C 0.5596 0.9105 0.6009; C 0.5618 0.7017 0.6280; C 0.7990 0.0250 0.6005; C 0.2996 0.0894 0.6460; C 0.2380 0.8084 0.6295; C 0.5241 0.3941 0.6200; C 0.5256 0.2218 0.6329; C 0.4000 0.3602 0.6150; C 0.4007 0.2535 0.6239; C 0.6026 0.3083 0.6290; H 0.5657 0.9878 0.5770; H 0.5140 0.9111 0.6686; H 0.4983 0.8711 0.5490; H 0.5707 0.6266 0.6581; H 0.5161 0.6942 0.5565; H 0.4996 0.7432 0.6714; H 0.7117 0.0633 0.5900; H 0.8547 0.0456 0.5411; H 0.8461 0.0563 0.6653; H 0.2223 0.0579 0.6810; H 0.3821 0.0709 0.6904; H 0.3060 0.0501 0.5777; H 0.2699 0.8111 0.5567; H 0.2760 0.7410 0.6642; H 0.2768 0.8730 0.6686; H 0.0538 0.9709 0.6141; H 0.5574 0.1456 0.6423"}, "gas": {"Cr(C14H17)2": {"search": "The learned potential OrbMol-v2 relaxed 32 shaken starts, with any groups turned, and no other isomer tried. DFT relaxed the shape that it has in the crystal's start, and the potential's lowest. The second ended lower, by 12.0 kJ/mol. One ring was then turned halfway to its next atom and it was relaxed again, which gained under 0.3 kJ/mol, if anything.", "ligand_atoms_at_bonding_distance": "Cr has 10 C", "dipole_D_in_r²SCAN": 0.85, "structure_Å": "Cr 0.902 1.004 0.330; C -1.088 -1.092 -2.311; C 0.047 -1.962 -2.120; C -1.566 -1.863 1.340; C -2.502 -0.771 1.221; C -0.994 0.284 -2.131; C 1.279 -1.456 -1.719; C -0.235 -1.651 1.682; C -2.097 0.545 1.420; C -2.398 -1.713 -2.729; C -0.156 -3.436 -2.375; C -2.072 -3.263 1.093; C -3.931 -1.114 0.879; C -2.169 1.210 -2.314; C 2.514 -2.276 -1.458; C 0.763 -2.775 1.800; C -2.980 1.757 1.287; C 2.949 3.317 -0.759; C 2.414 2.654 2.722; C 0.686 2.171 -1.418; C 2.495 0.757 -1.075; C 1.491 0.253 2.215; C -0.014 2.005 1.982; C 0.271 0.831 -1.771; C 1.403 -0.044 -1.560; C 0.190 -0.316 1.940; C -0.743 0.779 1.802; C 2.072 2.133 -1.014; C 1.362 1.691 2.271; H -3.226 -0.996 -2.693; H -2.668 -2.568 -2.087; H -2.349 -2.106 -3.760; H 0.781 -4.002 -2.347; H -0.609 -3.608 -3.365; H -0.842 -3.887 -1.637; H -1.257 -3.995 1.052; H -2.633 -3.333 0.147; H -2.766 -3.588 1.888; H -4.019 -1.525 -0.142; H -4.601 -0.250 0.949; H -4.326 -1.887 1.558; H -3.007 0.937 -1.652; H -2.550 1.191 -3.349; H -1.893 2.248 -2.084; H 3.258 -2.144 -2.263; H 2.314 -3.349 -1.359; H 2.996 -1.943 -0.524; H 0.843 -3.347 0.860; H 0.486 -3.489 2.594; H 1.764 -2.392 2.037; H -3.926 1.556 0.770; H -2.456 2.545 0.722; H -3.222 2.184 2.277; H 3.775 3.066 -0.075; H 2.381 4.149 -0.314; H 3.397 3.688 -1.698; H 2.402 2.767 3.820; H 2.260 3.651 2.284; H 3.421 2.310 2.437; H 0.084 3.075 -1.484; H 3.489 0.398 -0.814; H 2.414 -0.295 2.398; H -0.426 3.012 1.934"}}}, "run_times": ["r²SCAN single point on a molecule, to choose its spin, in VASP, 3 runs (63 atoms): 129 to 192 s each on 16 vCPUs (AMD EPYC, Intel Xeon).", "rev-vdW-DF2 relaxation of a crystal and its cell in VASP (126 atoms): 2,660 s on 16 vCPUs (AMD EPYC).", "single points on a crystal, up to r²SCAN+rVV10, in VASP (126 atoms): 2,888 s on 16 vCPUs (AMD EPYC).", "single points on a crystal, up to PBE0, in VASP (126 atoms): 10,143 s on 32 vCPUs (Intel Xeon).", "rev-vdW-DF2 single point on a molecule in its crystal's shape, in VASP (63 atoms): 702 s on 16 vCPUs (AMD EPYC).", "a search of a molecule's shapes, with the learned potential OrbMol-v2 (63 atoms): 478 s on 8 vCPUs (AMD EPYC).", "rev-vdW-DF2 relaxation of a molecule in VASP, 3 runs (63 atoms): 4,070 to 6,188 s each on 16 vCPUs (AMD EPYC).", "single points on a molecule, up to r²SCAN+rVV10, in VASP (63 atoms): 2,080 s on 16 vCPUs (AMD EPYC).", "single points on a molecule, up to PBE0, in VASP (63 atoms): 1,450 s on 16 vCPUs (AMD EPYC)."]}